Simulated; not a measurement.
{"material": "amorphous Ge₃₄Si₃₁Se₃₅", "nominal_atomic_percent": {"Ge": 34.0, "Se": 35.0, "Si": 31.0}, "how_its_cells_were_made": "A learned potential (a NEP) cooled 6 melts of about 100 atoms (starting temperature 1200 K) at 0.7 K/ps, under 0.3 GPa, and another, PET-MAD, annealed them. VASP, in r²SCAN+rVV10 without spin, then relaxed each glass's atoms and volume at 0 K. The melts were cooled under a load, which was chosen to bring six trial glasses near their measured densities. So fast a quench leaves more disorder than a real glass has, and the composition may really crystallise or unmix.", "cells": 6, "density": {"method": "The volume that VASP's r²SCAN+rVV10 gave after the learned potential's quench.", "known_error": "It was about 4% under the measured density in 32 chalcogenide glasses and films.", "g_per_cm3": 4.07}, "thermal_conductivity": {"method": "Calculated by the harmonic theory of Allen and Feldman, in r²SCAN+rVV10 without spin, by our plane-wave PAW DFT code. That relaxed each cell's atoms again at its volume, to 0.003 eV/Å, and found its force constants by perturbation theory, at 300 eV and Γ. They were interpolated to 4×4×4 wavevectors, with the long-ranged forces of the Born charges. Those forces are left out in cells 1, 4, 5 and 6, where the filled and empty levels at that k-point, which may be a defect's, lie within 0.5 eV, and the levels there are smeared by 0.05 eV. A mode's diffusivity sums its couplings to the others by the heat flux, and we gave that sum's delta function a Gaussian's standard deviation of 0.57 to 0.6 meV, which is four spacings of the lower half of the modes. The modes have Bose–Einstein statistics, and the structure is frozen at every temperature. Anharmonicity, the long free paths of sound waves, any electrons' heat and a film's interfaces are left out.", "known_error": "It usually reads low, and it failed its check on changes. For about 35 chalcogenide glasses and films at room temperature, it gave a median of about 0.75 of the measured value, and 0.6 to 1.15 for eight in ten. Most bulk selenides read about 0.7, as did Ge₂Sb₂Te₅, the best-measured film, while one laboratory's films and two Te-rich glasses mostly read high. It followed the changes among bulk Ge–Ga–Se glasses, but among like tellurides it did worse than assuming none. Other temperatures are unchecked, and many such glasses soften or crystallise below 600 K.", "numerical_tests": "In tests on about ten chalcogenide cells, another k-point moved the value at 300 K by up to 4%, and the recommended 500 eV by about 1% at most. Leaving out the Born charges' forces lowered it by 2 to 6%. VASP's force constants, with our own sum, gave 7% more in one cell. Twice the atoms moved GeSe₂'s by −1 ± 3%.", "at_300_k_w_per_m_k": 0.241, "its_standard_error_over_the_cells": 0.007, "by_cell_at_300_k_w_per_m_k": {"1": 0.224, "2": 0.221, "3": 0.245, "4": 0.246, "5": 0.244, "6": 0.267}, "thermal_diffusivity_at_300_k_mm2_per_s": 0.161, "by_temperature_w_per_m_k": {"100 K": 0.201, "150 K": 0.223, "200 K": 0.233, "250 K": 0.238, "300 K": 0.241, "400 K": 0.244, "500 K": 0.246, "600 K": 0.247}}, "minimum_thermal_conductivity": {"method": "Cahill and Pohl's formula, for comparison, with the speeds of sound from Voigt's averages of VASP's r²SCAN+rVV10 elastic constants. For those a learned potential proposed how the ions follow a strain.", "known_error": "It reads high. For about 35 chalcogenides, the value at 300 K was a median 1.3 times the measured one, and 1.1 to 2.1 for eight in ten. Such cells' Young's moduli average about 14% under the measured ones, so the speeds are probably a little low.", "longitudinal_and_transverse_speeds_km_per_s": [3.88, 2.23], "at_300_k_w_per_m_k": 0.52, "at_high_temperature_w_per_m_k": 0.54}, "thermodynamics": {"method": "Our harmonic sums over the same r²SCAN+rVV10 modes of our DFT code, at constant volume.", "known_error": "They weren't checked against measurements. They leave out anharmonicity, expansion, the glass transition and the configurational entropy.", "heat_capacity_j_per_g_k": {"100 K": 0.226, "150 K": 0.29, "200 K": 0.329, "250 K": 0.352, "300 K": 0.367, "400 K": 0.384, "500 K": 0.392, "600 K": 0.397}, "vibrational_entropy_at_300_k_j_per_k_and_mole_of_atoms": 32.3, "zero_point_energy_mev_per_atom": 38.8}, "vibrations": {"method": "Our sums over the same harmonic r²SCAN+rVV10 modes and Allen–Feldman diffusivities of our DFT code, with the cells pooled. A participation ratio is 1 where all atoms share a mode's energy equally.", "known_error": "They weren't checked against measurements. In four cells of various glasses, VASP's wavenumbers agreed within about 5 cm⁻¹ (root mean square). So small a cell describes the lowest band poorly, and overstates a localised mode's participation ratio.", "columns": ["per cent of the modes", "their mean diffusivity in mm²/s", "per cent of the conductivity at 300 K", "their mean participation ratio at Γ", "per cent of the infrared intensity at Γ, by the Born charges of cells 2 and 3"], "by_wavenumber_per_cm": {"0 to 50": [6.0, 0.527, 21.9, 0.25, 1.4], "50 to 100": [21.5, 0.268, 39.4, 0.39, 5.6], "100 to 150": [17.7, 0.176, 21.0, 0.42, 8.2], "150 to 200": [9.5, 0.136, 8.4, 0.3, 9.4], "200 to 250": [10.7, 0.068, 4.5, 0.22, 10.4], "250 to 300": [8.7, 0.04, 2.1, 0.16, 11.0], "300 to 350": [4.3, 0.014, 0.3, 0.07, 6.3], "350 to 400": [8.8, 0.025, 1.2, 0.08, 25.2], "400 to 450": [7.6, 0.024, 0.9, 0.09, 16.7], "450 to 500": [4.2, 0.007, 0.1, 0.05, 5.4], "500 to 550": [0.9, 0.002, 0.0, 0.04, 0.3], "550 to 600": [0.1, 0.0, 0.0, 0.03, 0.0]}}, "run_times": ["r²SCAN+rVV10 relaxation, perturbation theory and Allen–Feldman sums in our DFT code, 4 runs (100 atoms): 578 to 679 s each on 16 vCPUs (AMD EPYC).", "r²SCAN+rVV10 relaxation, perturbation theory with a field and Allen–Feldman sums in our DFT code, 2 runs (100 atoms): 680 to 744 s each on 16 vCPUs (AMD EPYC)."]}